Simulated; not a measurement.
{"formula": "Rb2MnBr4", "space_group": "I4/mmm", "property": "dielectric response", "method": {"name": "r²SCAN+U+rVV10 (U = 1.7 eV on Mn) finite displacements for the vibrations and the Born charges, by forces and Berry phases, and HSE06 perturbation theory for the electronic permittivity, at 0 K, in its magnetic order and averaged over that order's domains", "program": "dft", "known_error": "In our tests of this method on magnetic insulators in which HSE06 gave a value, most of them with a U, the electronic permittivity was typically 5% from the measured one (12 crystals, whose mean errors reached 10%), and the static one typically 7% (15, many measured at room temperature, whose mean errors reached 21%)."}, "notes": ["The indices and the reflectance, at normal incidence, hold well below the gap and above the vibrations, and the polarisability is by Clausius and Mossotti's relation. A single permittivity is a mean over directions, and the single index and the reflectance follow from the mean electronic permittivity. The principal indices are listed lowest first, and the birefringence is their spread.", "Tensors have x along a and y in the plane of a and b, and a Born tensor is that of the atom at its site's listed position, with a row for each direction of the field. An element's sites are numbered in the structure's order.", "The listed frequencies are harmonic, at Γ and transverse, with each degenerate set given once. Stability away from Γ wasn't calculated.", "The remaining notes are on the crystal's structure and ground state.", "In our tests on five chlorides and bromides, the gap in r²SCAN with a U was up to 1.5 eV too narrow.", "r²SCAN+U+rVV10 can choose the wrong magnetic order, or give one to a crystal that really has none."], "caution": "Some of these results are doubtful; see the notes after them.", "values": {"static_permittivity": 7.92, "electronic_permittivity": 2.96, "ionic_permittivity": 4.97, "refractive_index": 1.72, "principal_refractive_indices": [1.694, 1.732, 1.732], "birefringence": 0.038, "reflectance_below_the_gap": 0.07, "electronic_polarisability_Å3_per_formula_unit": 22.4, "static_permittivity_tensor": [[9.1, 0, 0], [0, 9.1, 0], [0, 0, 5.56]], "electronic_permittivity_tensor": [[3.0, 0, 0], [0, 3.0, 0], [0, 0, 2.87]], "born_charges_e": [{"site": "Rb", "mean": 1.22, "tensor": [[1.2, 0, 0], [0, 1.2, 0], [0, 0, 1.25]]}, {"site": "Mn", "mean": 2.52, "tensor": [[2.68, 0, 0], [0, 2.68, 0], [0, 0, 2.19]]}, {"site": "Br1", "mean": -1.27, "tensor": [[-0.89, 0, 0], [0, -2.23, 0], [0, 0, -0.68]]}, {"site": "Br2", "mean": -1.21, "tensor": [[-0.98, 0, 0], [0, -0.98, 0], [0, 0, -1.66]]}], "infrared_active_frequencies_cm-1": [47, 72, 89, 90, 96, 158, 185], "permittivity_that_each_adds": [2.04, 0.06, 0.46, 1.38, 0.02, 0.41, 0.59], "other_optical_frequencies_cm-1": [47, 61, 71, 89, 128], "highest_polar_longitudinal_frequency_cm-1": 216}, "structure": {"cell": {"a": 5.307, "c": 16.857}, "sites": [["Rb", "4e", 0, 0, 0.3596], ["Mn", "2a", 0, 0, 0], ["Br", "4c", 0, 0.5, 0], ["Br", "4e", 0, 0, 0.1596]], "relaxed_in": "r²SCAN+U+rVV10 (U = 1.7 eV on Mn)", "starting_structure": "a calculated one from the Materials Project"}, "ground_state": {"method": "r²SCAN+U+rVV10", "program": "dft", "energy_above_hull_meV_per_atom": 10, "magnetic_order": "antiferromagnetic"}, "notes_on_the_results": {"notes": ["Those differ slightly, which adds to the error of any difference between the runs, and can by itself fail a check.", "Perturbation theory here doesn't take r²SCAN with spin, so the electronic permittivity is HSE06's, on the same structure. The field's k-mesh was a little too coarse. So HSE06's response is corrected by half of the change that PBEsol+U shows from that mesh to a converged one, since HSE06's electronic permittivity changed by about that share in our tests. Uncorrected, the mean electronic permittivity is 2.93.", "Of the 4.97 that the ions add to the mean permittivity, 2.04 comes from the vibration at 47 cm⁻¹ (kinetic energy 50% Br and 46% Rb), 1.38 from that at 90 cm⁻¹ (59% Br and 38% Mn) and 0.59 from that at 185 cm⁻¹ (62% Br and 38% Mn). The polar vibrations' mean frequency, weighted by what each adds and taken over inverse squares, is 64 cm⁻¹.", "The lowest optical vibration's kinetic energy is 50% Br and 46% Rb, and the highest one's 62% Br and 38% Mn.", "The structure's symmetry forbids piezoelectricity.", "For comparison, the crystal was relaxed again and calculated wholly in PBEsol, with a U of 3.9 eV on Mn, without dispersion forces. Its volume there is 0.2% larger. Its gap on the k-mesh is then 3.43 eV. That gives a mean electronic permittivity of 3.19 and a static one of 10.9, with the lowest vibration at 35 cm⁻¹. That relaxation, and any run in PBEsol with phonons or Berry phases, count in this record's times, but not in its values."]}, "run_times": {"this_property": ["r²SCAN+U+rVV10 finite-difference Γ-point phonons with their ground state (14 atoms, 3×3×3 k-mesh, spin-polarised): 75 s on 16 vCPUs (AMD EPYC).", "r²SCAN+U+rVV10 single point with Berry-phase polarisation, 6 runs (14 atoms, 3×3×3 k-mesh, spin-polarised): 12 to 28 s each on 4 vCPUs (AMD EPYC), summing to 2.4 min.", "r²SCAN+U+rVV10 single point with Berry-phase polarisation, 5 runs (14 atoms, 3×3×3 k-mesh, spin-polarised): 8 to 12 s each on 16 vCPUs (AMD EPYC), summing to 50 s.", "HSE06 single point (14 atoms, 6 k-points, spin-polarised): 14 s on 16 vCPUs (AMD EPYC).", "HSE06 DFPT permittivity and Born charges with their ground state (14 atoms, 6 k-points, spin-polarised): 9.2 min on 32 vCPUs (AMD EPYC).", "PBEsol+U single point, 3 runs (14 atoms, spin-polarised): from 9 s (3×3×3 k-mesh) to 20 s (90 k-points) on 4 vCPUs (AMD EPYC), summing to 46 s.", "PBEsol+U single point with band energies, 4 runs (14 atoms, 90 k-points, spin-polarised): from 7 s (bands at 16 k-points) to 16 s (bands at 47 k-points) on 16 vCPUs (AMD EPYC), summing to 46 s.", "PBEsol+U DFPT permittivity and Born charges with their ground state (14 atoms, 6 k-points, spin-polarised): 67 s on 4 vCPUs (AMD EPYC).", "PBEsol+U DFPT permittivity and Born charges with their ground state (14 atoms, 3×3×3 k-mesh, further k-points of its own for the field's response, spin-polarised): 24 s on 16 vCPUs (AMD EPYC).", "PBEsol+U relaxation (14 atoms, 3×3×3 k-mesh, spin-polarised, 5 steps): 7 s on 16 vCPUs (AMD EPYC).", "PBEsol+U DFPT Γ-point phonons, permittivity and Born charges with their ground state (14 atoms, 3×3×3 k-mesh, further k-points of its own for the field's response, spin-polarised): 54 s on 16 vCPUs (AMD EPYC).", "Together these used 6.4 vCPU-hours."]}}